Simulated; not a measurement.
{"formula": "ZrCoGe2", "space_group": "P4/nmm", "property": "orbital make-up of the electronic states", "method": {"name": "r²SCAN, with Löwdin's projections of the states", "program": "our DFT code", "known_error": "In our tests on 61 crystals, our DFT code and VASP agreed within 0.05 eV on a centre and 1 point on a share nine times in ten, but another choice of orbitals often changes a share by 10 to 60% of itself, and typically moves a centre by 0.1 eV, or by 0.3 for an early metal's d and 0.7 for a metal's p."}, "notes": ["Our DFT code projects the states on free atoms' orbitals, made orthogonal by Löwdin's method, and our own script averages over energy, so counts and shares are approximate.", "A shell's centre is the mean energy of the middle 80% of its filled states, over all its element's atoms, and its marks are the means around their 10% and 90% points. Its count includes its share of the bonds, so a formally empty shell has one too.", "Energies are from the Fermi level, and states are counted down to −12 eV, or −17 for Zr 4d, Ge 4s and Ge 4p. A shell may have gaps between its marks, so its centre is a mean and needn't be a level. Weight in a distant band can pull a mark far out, and the centre too.", "Densities of states are of both spins, and are converged to about 5%, except beside narrow peaks and in dips. Those at the Fermi level are averaged over about 0.1 eV, so beside a steep edge they take in its tail.", "The rest of the states lies in shells that aren't named, such as most elements' outer s, or in no orbital, as between the atoms. Most metals' empty p shells aren't projected on, so their neighbours' counts and shares take in part of that weight.", "The remaining notes are on the crystal's structure and ground state.", "r²SCAN puts the magnetic metals Cr, Fe and Co too low in energy beside many of their compounds, so one that has been made can seem unstable, most of all where that element is among its competing phases.", "r²SCAN can give a metal moments that are too large, or that the real one lacks, and can choose the wrong order."], "structure": {"origin_choice": 2, "cell": {"a": 3.796, "c": 8.966}, "sites": [["Zr", "2c", 0.25, 0.25, 0.2539], ["Co", "2a", 0.75, 0.25, 0], ["Ge", "2b", 0.75, 0.25, 0.5], ["Ge", "2c", 0.25, 0.25, 0.8445]], "relaxed_in": "r²SCAN", "starting_structure": "a calculated one from the Alexandria database"}, "values": {"filled_shells": {"Zr 4d": {"electrons_per_atom": 3.1, "centre_eV": -2.48, "lower_mark_eV": -7.1, "upper_mark_eV": -0.5}, "Co 3d": {"electrons_per_atom": 7.9, "centre_eV": -2.15, "lower_mark_eV": -4.0, "upper_mark_eV": -0.8}, "Ge 4s": {"electrons_per_atom": 1.4, "centre_eV": -8.91, "lower_mark_eV": -11.1, "upper_mark_eV": -4.1}, "Ge 4p": {"electrons_per_atom": 2.9, "centre_eV": -3.32, "lower_mark_eV": -7.0, "upper_mark_eV": -1.1}}, "states_at_the_fermi_level_per_eV_per_atom": 0.43, "mean_states_per_eV_per_atom_in_ranges_from_the_fermi_level": {"−1.5 to 0 eV": 0.78, "−0.3 to 0 eV": 0.49, "0 to 0.3 eV": 0.4, "0 to 1.5 eV": 0.5}, "shares_at_the_fermi_level_percent": {"Co 3d": 35, "Zr 4d": 34, "Ge 4p": 23, "Ge 4s": 4, "the rest": 4}, "states_at_the_fermi_level_per_eV_per_atom_of_its_element": {"Zr 4d": 0.59, "Co 3d": 0.61, "Ge 4s": 0.03, "Ge 4p": 0.19}}, "ground_state": {"method": "r²SCAN", "program": "our DFT code", "energy_above_hull_meV_per_atom": 23, "magnetic_order": "antiferromagnetic"}, "notes_on_the_results": {"notes": ["Within 1.5 eV of the Fermi level the density of states, per eV and atom and averaged over about 0.1 eV, is highest (1.46) at −1.05 eV. It stays above half of that from −2.68 to −0.78 eV, which reaches beyond those 1.5 eV. Within 1.5 eV of the Fermi level it is lowest (0.18) at +1.45 eV."]}, "run_times": {"this_property": ["Our DFT code, r²SCAN single point with density of states (16 atoms, 243 k-points, 1,156-point k-mesh for the density of states, spin-polarised): 74 s on 16 vCPUs (AMD EPYC)."]}}